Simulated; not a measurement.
{"formula": "CuHg2AlTe4", "space_group": "Pmn2_1", "property": "point defect", "of": {"defect": "Cu on Hg's site"}, "method": {"name": "HSE06 supercell at one k-point, with the atoms held where r²SCAN+rVV10 left them after a search in PBEsol, and corrected for its size", "program": "VASP 6.6.1, with our DFT code for the band gap and the permittivities, our DFT code for the step to the valence-band top, and pydefect 0.10.1 for the correction", "known_error": "This sort of defect wasn't checked systematically, but donors' levels deeper than 0.1 eV were 0.3 eV from measured ones on average, and anion vacancies' 0.5 eV. Any check of this hybrid's levels against measurement, here or in the notes, used r²SCAN's step from the supercell's highest filled level to the valence-band top. None was repeated with the hybrid's own step, which is used here. That step is calculated in our DFT code, and is taken to be the same in VASP. At its one k-point the perfect supercell has relaxed to a structure that differs by 0.06 Å (root mean square) from the crystal's own cell. The band edges are that cell's, and the supercell's may differ, so the levels' places in the gap are less sure."}, "notes": ["Where Cu has a partly filled d or f shell, its levels are less sure, since its structures and spins come from semilocal functionals, and a hybrid too can misplace such a shell.", "Only the nearest neighbours are listed, so longer bonds may be left out.", "A shallow level's depth isn't the hybrid's own, since the model takes its mass and permittivity from the study in r²SCAN.", "The remaining notes are on the crystal's structure and ground state.", "The ground state's two gaps alone don't show whether spin–orbit coupling has inverted the bands.", "r²SCAN+rVV10 puts Cu's and Ag's filled d levels too high, so such a compound's gap is typically 0.6 to 1.1 eV too narrow, and can close.", "With spin–orbit coupling a gap in r²SCAN+rVV10 is usually too narrow, unless the bands are inverted, so it needn't be nearer the real one than the gap without."], "caution": "Some of these results are doubtful; see the notes after them.", "values": {"host_band_gap_eV": 1.01, "stable_charges": [0, -1], "transition_levels": [{"charges": "0/-1", "above_valence_band_eV": 0.03, "below_conduction_band_eV": 0.98, "kind": "shallow acceptor"}]}, "structure": {"cell": {"a": 8.758, "b": 7.67, "c": 7.291}, "sites": [["Cu", "2a", 0, 0.1577, 0], ["Hg", "4b", 0.2475, 0.3282, 0.4918], ["Al", "2a", 0, 0.8324, 0.4999], ["Te", "2a", 0, 0.1446, 0.6475], ["Te", "2a", 0, 0.8524, 0.1398], ["Te", "4b", 0.244, 0.3191, 0.1053]], "relaxed_in": "r²SCAN+rVV10", "starting_structure": "a calculated one from the Alexandria database"}, "ground_state": {"method": "r²SCAN+rVV10", "program": "our DFT code", "energy_above_hull_meV_per_atom": 7, "magnetic_order": "none"}, "notes_on_the_results": {"notes": ["Charges from +1 to −3 were calculated, in a supercell of 48 atoms whose images lie 10.6 Å apart. There, at one mean-value k-point, away from Γ, VASP relaxed 15 defect structures with PBEsol, and then, with r²SCAN+rVV10, the best at each charge that the defect held. A relaxation stops, often at its first step in the second functional, once it is predicted to gain under 4 meV more in the first or 8 meV in the second, and that gain is counted. One that runs out of steps may have up to 50 meV left. The size correction (after Kumagai and Oba) uses a static permittivity of 13.6 to 15.5 by axis, from our DFT code's perturbation theory with r²SCAN. That functional gives this crystal a direct gap of only 0.54 eV, so the permittivity is a rough one, from a coarse k-mesh that avoids the points of high symmetry.", "VASP then ran HSE06 on two of the defect's structures and on the perfect cell, with the atoms held. Those are the states that were stable in r²SCAN or might become so, with any other spin that lay lowest in PBEsol but that neither of the two could hold, and the hybrid hasn't tested any other charge. The valence-band top is the perfect cell's highest level, moved by HSE06's own step from its k-point to the true top, and the gap of 1.0 eV is HSE06's by our DFT code. These values leave out spin–orbit coupling, which narrows the ground state's gap by 0.19 eV. The step from the perfect cell's highest filled level to the valence-band top is 0.23 eV, by two HSE06 runs in our DFT code on r²SCAN+rVV10's structures: the perfect supercell at its one k-point, and the crystal's own cell on a k-mesh. Having only one k-point shifts that level, usually downwards through the exact exchange, and counting the step from it cancels that error.", "As the Fermi level rises through the gap, the defect's charge goes from 0 to −1. (0/−1) is shallow: no deeper state of its hole was found, and a hydrogen-like model with a calculated band mass of 0.52 free-electron masses binds it by roughly 0.033 eV. No positive state was found to be stable in the gap.", "Counting from the valence-band top, the study from r²SCAN+rVV10's energies, in the same gap, has (0/−1) shallow, about 0.033 eV from the valence-band top by a hydrogen-like model.", "At a charge of −1, it has 4 Te at 2.59 Å, where Hg had 4 Te at 2.82 Å."]}, "run_times": {"this_property": ["Our DFT code, r²SCAN single point, 2 runs (16 atoms): 10 s (24 k-points) and 51 s (96 k-points) on 4 vCPUs.", "Our DFT code, r²SCAN single point with band energies, 2 runs (16 atoms): 12 s (54 k-points, bands at 4 k-points) and 19 s (48 k-points, bands at 74 k-points) on 16 vCPUs (Intel Xeon).", "Our DFT code, r²SCAN single point with band energies (16 atoms, 48 k-points, bands at 4 k-points): 52 s on 4 vCPUs (Intel Xeon Platinum 8488C).", "Our DFT code, HSE06 single point with band energies (16 atoms, 36 k-points, bands at 1 k-point): 3.7 min on 32 vCPUs (Intel Xeon).", "Our DFT code, HSE06 single point (16 atoms, 36 k-points): 1.9 min on 32 vCPUs (Intel Xeon).", "Our DFT code, r²SCAN DFPT permittivity and Born charges with their ground state (16 atoms, 3×3×3 k-mesh): 8.8 min on 16 vCPUs (AMD EPYC).", "Our DFT code, r²SCAN DFPT Γ-point phonons with their ground state (16 atoms, 3×3×3 k-mesh): 1.7 h on 16 vCPUs (AMD EPYC).", "pydefect, finite-size charge corrections, 15 runs: 2 to 4 s each on 4 vCPUs, summing to 37 s.", "Our DFT code, HSE06 single point of the perfect supercell for the step to the valence-band top (48 atoms, 1 k-point): 24 s on 16 vCPUs (Intel Xeon).", "Our DFT code, HSE06 single point with band edges for the step to the valence-band top (16 atoms, 48 k-points): 45 s on 16 vCPUs (Intel Xeon).", "Its runs, timed or not, include those on the perfect crystal, and the semilocal search for the defect's structures."]}}